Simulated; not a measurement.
{"formula": "Rb2CuAuF6", "space_group": "I4/mmm", "property": "magnetic ground state among collinear orders", "method": {"name": "r²SCAN", "program": "dft", "known_error": "On insulators without a U in our tests, it told rightly whether a magnet has a net moment or is an antiferromagnet in 124 of 135, missed measured ordered moments by 0.4 μB on average, and gave an order to 9 of 22 that really have none. Its competing phases and elements may have used any of our builds. Put on one zero, their energies agreed within 0.13 meV per atom in nine of ten, but about one magnetic run in fifty ended in another state."}, "notes": ["The moments are spins alone, and a site's is that within a sphere whose radius is about 0.4 of its atom's shortest bond.", "A label such as F1 counts that element's sites, in the structure's order.", "The values with spin–orbit coupling rest on a further run, with no atom moved and the spins started along c. All the others leave it out."], "caution": "Some of these results are doubtful; see the notes after them.", "structure": {"cell": {"a": 5.943, "c": 9.143}, "sites": [["Rb", "4d", 0, 0.5, 0.25], ["Cu", "2a", 0, 0, 0], ["Au", "2b", 0, 0, 0.5], ["F", "4e", 0, 0, 0.2036], ["F", "8h", 0.2487, 0.2487, 0]], "relaxed_in": "r²SCAN", "starting_structure": "a calculated one from the Open Quantum Materials Database"}, "values": {"magnetic_order": "antiferromagnetic", "kind_of_order_is_decided_in_this_method": true, "net_moment_μB_per_formula_unit": 0.0, "site_moments_μB": {"Cu": [0.69, -0.69], "Au": [0.44, -0.44], "F1": [0.06, -0.06], "F2": [0.06, -0.06, 0.03, -0.03]}, "with_spin_orbit": {"sizes_of_spin_moments_μB": {"Cu": 0.68, "Au": 0.43}}, "without_it_on_the_same_k_points": {"sizes_of_spin_moments_μB": {"Cu": 0.69, "Au": 0.44}}, "list_of_orders": [{"order": "the ground state's order (spins opposed in half of the Au–Cu pairs at 4.20 Å and none at 4.56 Å)", "energy_meV_per_magnetic_atom": -17.8}, {"order": "spins opposed in half of the Au–Cu pairs at 4.20 Å and all at 4.56 Å", "energy_meV_per_magnetic_atom": -14.8}, {"order": "spins opposed in all of the Au–Cu pairs at 4.20 Å and none at 4.56 Å", "energy_meV_per_magnetic_atom": -4.2}, {"order": "Au opposed to Cu (spins opposed in all of the Au–Cu pairs at 4.20 Å and all at 4.56 Å)", "energy_meV_per_magnetic_atom": 0}]}, "ground_state": {"method": "r²SCAN", "program": "dft", "energy_above_hull_meV_per_atom": 54}, "notes_on_the_results": {"notes": ["By their coarse meshes of k-points, the list's energies can be several meV off.", "Spins are opposed in half of the Au–Cu pairs at 4.20 Å and in none at 4.57 Å. The spins form alternating (110) layers, 4.2 Å apart. The pairs that F bridges at over 140° are Au–F–Cu at 4.20 Å (180°), half opposed.", "This is the lowest state found from eight collinear starts. The list's distances and energies, per Cu or Au atom, are from rougher runs with fewer k-points, on the structure to which parallel spins first relaxed. With the two compared states relaxed and with the full k-points, this state lies 22 meV per Cu or Au atom below the state that parallel spins led to. Some spins of a parallel start turned over by themselves, so there is no relaxed parallel state to compare with. The list leaves out further states, from +2.0 up. In the list, the states at −4.2 and 0 are metals.", "The state that parallel spins led to gains 29 meV per Cu or Au atom by a distortion that changes the crystal's symmetry, to which an opposed order led, and the comparison allows for that.", "In its magnetic order, a distortion strains the crystal by up to 2.0% and shifts atoms by up to 0.10 Å, which is averaged out in the structure that is given. Before that averaging, Cu has 6 F (2 at 1.86, 2 at 1.96 and 2 at 2.23 Å); Au has 6 F (2 at 2.06, 2 at 2.16 and 2 at 2.71 Å).", "Without a U, the gap in r²SCAN of a compound with moments on an open d shell can be several times too narrow."]}}